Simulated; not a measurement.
{"formula": "HfNbMn2", "space_group": "P4/mmm", "property": "Bader charges", "method": {"name": "r²SCAN, with Bader's analysis of the density", "program": "our DFT code", "known_error": "In our tests on over 100 crystals, our DFT code's and VASP's mean charges of an element differed by 0.01 e in the median, and by about 0.3 e at most, in perchlorates, where our DFT code's match a calculation with all the electrons."}, "notes": ["A Bader charge is not an oxidation state: in a salt it's usually smaller, and in an alloy it also counts how the atoms share the space.", "Our own script averages the atoms' charges, and gives any maximum of the density on a bond between two like atoms of a non-metal or metalloid to those atoms.", "Electrons between the atoms, as in an electride, count as an atom's unless the density has a maximum there.", "The values leave out spin–orbit coupling.", "The remaining notes are on the crystal's structure and ground state.", "r²SCAN can give a metal moments that are too large, or that the real one lacks, and can choose the wrong order.", "r²SCAN's large moments on Mn made several metals' volumes over 5% too large in our tests."], "caution": "The crystal's structure or ground state is in some doubt; see the notes after the results.", "structure": {"cell": {"a": 4.161, "c": 3.932}, "sites": [["Hf", "1a", 0, 0, 0], ["Nb", "1c", 0.5, 0.5, 0], ["Mn", "2e", 0, 0.5, 0.5]], "relaxed_in": "r²SCAN", "starting_structure": "a calculated one from the Alexandria database"}, "values": {"mean_charges_e": {"Hf": 0.89, "Nb": -0.07, "Mn": -0.41}, "mean_basin_volumes_Å3": {"Hf": 16.1, "Nb": 19.3, "Mn": 16.4}}, "ground_state": {"method": "r²SCAN", "program": "our DFT code", "energy_above_hull_meV_per_atom": 129, "magnetic_order": "antiferromagnetic"}, "notes_on_the_results": {"notes": ["The remaining notes are on the crystal's structure and ground state.", "The crystal's relaxation moved far from the starting structure."]}, "run_times": {"this_property": ["Our DFT code, r²SCAN single point with Bader charges (8 atoms, 648 k-points, spin-polarised): 75 s on 4 vCPUs (Intel Xeon)."]}}